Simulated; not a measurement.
{"material": "La3TiBi5", "space_group": "P6_3/mcm (193)", "method": "Plane-wave PAW DFT in our DFT code, on a perfect, fully ordered crystal, which may really be disordered, or stable only at another pressure or temperature. The main method, r²SCAN, relaxed it at 0 K within its space group, and searched its primitive cell for a lower electronic or magnetic state. Its Fermi surface is in r²SCAN, PBEsol, LAK (the meta-GGA of Lebeda, Aschebrock and Kümmel), HSE06 and r²SCAN with spin–orbit coupling, all from that structure and any moments, with no further search. Spin–orbit coupling is left out unless it's named. The interpolated bands were cut into sheets at a row of energies, for a thermal mean at 295 K, and Chambers's formula was summed over the electrons' semiclassical orbits on them, without magnetic breakdown. Except in any section on phonons, the scattering isn't calculated. Every state is assumed to have either the same mean free path λ or the same relaxation time, whose size then cancels from the weak-field Hall coefficient. In r²SCAN, PBEsol, LAK, HSE06 and r²SCAN with spin–orbit coupling the sheets are the program's coarser ones, since the run with the usual ones failed. The Hall tensors for assumed scattering in r²SCAN, PBEsol, LAK, HSE06 and r²SCAN with spin–orbit coupling, at 295 K, and any bands' parts of them, come instead from further runs, in which our own code summed the weak-field limit of Chambers's formula over the sheets' triangles, with no orbits. Those sheets were cut at the usual accuracy.", "definitions": "The Hall tensor R is that of E = (R B) × J, and is negative for electrons. Its mean is a third of its trace. The Hall density is 1/|eR|, from that mean, and counts the carriers only for a single round pocket. ρλ is the resistivity times an equal path, and its mean is that of the mean conductivity. The Hall mobility is the size of the mean R over the mean resistivity, so in an anisotropic metal it mixes directions. It's left out where the anisotropy is extreme, or puts it above the mobility for every choice of axes. The ballistic conductance is per area of the named plane. x lies along a, y in the plane of a and b, and z at right angles to both.", "tests": "Our tests, as shares of a Hall tensor's largest component (or of 0.5e-10 m³/C, if that is more), for assumed scattering: in the main method, finer meshes and sheets moved about 4,000 metals' tensors at 0 K by a median 0.3%, about one in 100 by over 10%, and the worst by 56%. Our own sum over the triangles stands in for the orbits where the usual sheets failed, where ρλ differs over tenfold between directions, or where the tensors at 0 and 295 K lie very far apart. In PBEsol, VASP with BoltzTraP2 repeated 131 cells of up to 8 atoms within a median 2.5% for equal paths and 5% for equal times, though a tenth were over about 20% off, and the worst 73%. The finer settings moved the mean transverse magnetoresistance at 100 T nm by a median 0.3% of itself and up to 20%, where it's over 0.001%. HSE06's k-mesh is twice as coarse as the others', and neither it nor the phonons' meshes were tested.", "lab_check": "Our Hall coefficients missed their lab check, which was fixed beforehand for equal paths. In 15 nonmagnetic compounds at room temperature, two of them silicides and none an aluminide, the main method's differed from the measured ones by a median 59%, with one sign wrong, and 5 of 14 elements' signs were wrong too. For equal times the compounds' differed by 57%, with no sign wrong. With the phonons' own scattering they differed by 39%, with no sign wrong, in the 14 that gave a value. Most of the measurements are of films or were read off figures, and three doubtful ones were left out. Other studies of three of our worst misses, which we looked for only afterwards, differ from those used by up to tenfold and lie nearer to ours, so these figures may overstate our errors up to twofold.", "series": ["Crystals in P6_3/mcm with 4+6 Bi, 6 La and 2 X in the primitive cell: Hall coefficients"], "doubts": ["Dispersion may matter to its structure, and was left out, so any weakly bound layers or chains may lie too far apart.", "Some of these results are doubtful; see the notes after them."], "with_the_phonons'_scattering": "Its phonons weren't calculated, so its stability is unchecked too.", "Hall_coefficient_at_295_K_for_assumed_scattering_1e-10_m3_C": {"r²SCAN": {"equal_mean_free_paths": {"field along a": 7.31, "field along c": -23.8, "mean": -3.07}, "equal_relaxation_times": {"field along a": 10.9, "field along c": -9.41, "mean": 4.15}}, "PBEsol": {"equal_mean_free_paths": {"field along a": 7.41, "field along c": -30.7, "mean": -5.29}, "equal_relaxation_times": {"field along a": 11.4, "field along c": -19.5, "mean": 1.09}}, "LAK": {"equal_mean_free_paths": {"field along a": 7.19, "field along c": -25.2, "mean": -3.6}, "equal_relaxation_times": {"field along a": 11.0, "field along c": -11.2, "mean": 3.58}}, "HSE06": {"equal_mean_free_paths": {"field along a": 6.14, "field along c": -20.6, "mean": -2.77}, "equal_relaxation_times": {"field along a": 10.5, "field along c": -5.23, "mean": 5.25}}, "r²SCAN with spin–orbit coupling": {"equal_mean_free_paths": {"field along a": 6.38, "field along c": 2.31, "mean": 5.03}, "equal_relaxation_times": {"field along a": 4.7, "field along c": 21.9, "mean": 10.4}}}, "its_mean_for_equal_paths": {"sign": "The methods disagree on its sign.", "range_across_methods_1e-10_m3_C": 10.3, "as_percent_of_their_mean_size": 260.0, "equal_times_give_the_opposite_sign_in": ["r²SCAN", "PBEsol", "LAK", "HSE06"]}, "from_that_mean": {"r²SCAN with spin–orbit coupling": {"sign": "as of holes", "Hall_density_1e22_per_cm3": 1.24, "Hall_density_per_atom": 0.374, "Hall_mobility_for_each_nm_of_path_cm2_V_s": 1.21}}, "by_band_in_r²SCAN_for_equal_paths": {"about": "The bands near the Fermi level, upwards in energy, but for those with next to no part. Two that a screw axis sticks together on a face of the zone count as one.", "bands": [{"percent_of_the_conductivity": 45.9, "part_of_the_mean_Hall_coefficient_1e-10_m3_C": -1.19}, {"percent_of_the_conductivity": 54.1, "part_of_the_mean_Hall_coefficient_1e-10_m3_C": -1.88}]}, "magnetoresistance": {"about": "The rise of the resistivity in a field, in % and to no finer than 0.001, for equal paths. It depends only on the field times the path. A mean is over fields and currents along x, y and z. These values have no lab check.", "transverse_mean": {"r²SCAN": {"100 T nm": 3.5, "1000 T nm": 60.0}, "PBEsol": {"100 T nm": 3.6, "1000 T nm": 61.0}, "LAK": {"100 T nm": 3.6, "1000 T nm": 63.0}, "HSE06": {"100 T nm": 3.6, "1000 T nm": 66.0}, "r²SCAN with spin–orbit coupling": {"1000 T nm": 42.0}}, "longitudinal_mean": {"r²SCAN": {"100 T nm": 2.3, "1000 T nm": 33.0}, "PBEsol": {"100 T nm": 2.4, "1000 T nm": 34.0}, "LAK": {"100 T nm": 2.4, "1000 T nm": 35.0}, "HSE06": {"100 T nm": 2.4, "1000 T nm": 36.0}, "r²SCAN with spin–orbit coupling": {"1000 T nm": 19.0}}, "in_r²SCAN_at_100_T_nm": {"field along x": {"current along x": 3.3, "current along y": 7.9, "current along z": 1.5}, "field along y": {"current along x": 7.8, "current along y": 3.5, "current along z": 1.6}, "field along z": {"current along x": 1.2, "current along y": 1.2, "current along z": 0.11}}}, "Fermi_surface": {"r²SCAN": {"rho_lambda_1e-16_ohm_m2": {"along a": 63.4, "along c": 19.6, "mean": 36.3}, "mean_speed_1e5_m_s": 6.71, "ballistic_conductance_1e15_S_m2": {"(0001)": 0.291, "(10-10)": 0.132, "(11-20)": 0.133, "(10-11)": 0.26}}, "PBEsol": {"rho_lambda_1e-16_ohm_m2": {"along a": 67.0, "along c": 19.3, "mean": 36.8}, "mean_speed_1e5_m_s": 6.2, "ballistic_conductance_1e15_S_m2": {"(0001)": 0.292, "(10-10)": 0.125, "(11-20)": 0.126, "(10-11)": 0.259}}, "LAK": {"rho_lambda_1e-16_ohm_m2": {"along a": 63.1, "along c": 19.5, "mean": 36.2}, "mean_speed_1e5_m_s": 6.93, "ballistic_conductance_1e15_S_m2": {"(0001)": 0.292, "(10-10)": 0.133, "(11-20)": 0.134, "(10-11)": 0.261}}, "HSE06": {"rho_lambda_1e-16_ohm_m2": {"along a": 57.5, "along c": 19.7, "mean": 35.1}, "mean_speed_1e5_m_s": 7.52, "ballistic_conductance_1e15_S_m2": {"(0001)": 0.293, "(10-10)": 0.144, "(11-20)": 0.145, "(10-11)": 0.264}}, "r²SCAN with spin–orbit coupling": {"rho_lambda_1e-16_ohm_m2": {"along a": 82.7, "along c": 20.8, "mean": 41.5}, "mean_speed_1e5_m_s": 5.32, "ballistic_conductance_1e15_S_m2": {"(0001)": 0.264, "(10-10)": 0.101, "(11-20)": 0.104, "(10-11)": 0.235}}}, "at_0_K": {"Hall_coefficient_1e-10_m3_C": {"r²SCAN": {"equal_mean_free_paths": {"field along a": 7.08, "field along c": -24.2, "mean": -3.34}, "equal_relaxation_times": {"field along a": 11.2, "field along c": -9.38, "mean": 4.37}}, "r²SCAN with spin–orbit coupling": {"equal_mean_free_paths": {"field along a": 7.53, "field along c": 18.8, "mean": 11.3}, "equal_relaxation_times": {"field along a": 3.22, "field along c": 26.5, "mean": 11.0}}}, "largest_change_of_a_component_with_finer_meshes_and_sheets_in_r²SCAN": {"equal_mean_free_paths": {"1e-10_m3_C": 0.24, "percent_of_the_largest_component": 1.0}, "equal_relaxation_times": {"1e-10_m3_C": 0.11, "percent_of_the_largest_component": 1.0}}}, "copper_calculated_likewise": {"Hall_coefficient_at_295_K_1e-10_m3_C": {"with_the_phonons'_scattering": {"r²SCAN": -0.399, "PBEsol": -0.389, "RPBE": -0.477}, "equal_mean_free_paths": {"r²SCAN": -0.357, "PBEsol": -0.358, "LAK": -0.35, "HSE06": -0.375}, "equal_relaxation_times": {"r²SCAN": -0.452, "PBEsol": -0.453, "LAK": -0.444, "HSE06": -0.472}}, "transverse_magnetoresistance_at_100_T_nm_percent": {"r²SCAN": 0.027, "PBEsol": 0.027, "LAK": 0.027, "HSE06": 0.028}}, "structure_in_r²SCAN": {"conventional_cell": {"lengths_A": [9.7989, 9.7989, 6.5181], "angles_deg": [90.0, 90.0, 120.0]}, "primitive_vectors_A": [[9.7989, 0.0, 0.0], [-4.8994, 8.4861, 0.0], [0.0, 0.0, 6.5181]], "fractional_sites": [["La", 0.381, 0.0, 0.25], ["La", 0.0, 0.381, 0.25], ["La", 0.619, 0.619, 0.25], ["La", 0.619, 0.0, 0.75], ["La", 0.0, 0.619, 0.75], ["La", 0.381, 0.381, 0.75], ["Ti", 0.0, 0.0, 0.0], ["Ti", 0.0, 0.0, 0.5], ["Bi", 0.3333, 0.6667, 0.0], ["Bi", 0.6667, 0.3333, 0.5], ["Bi", 0.6667, 0.3333, 0.0], ["Bi", 0.3333, 0.6667, 0.5], ["Bi", 0.7509, 0.0, 0.25], ["Bi", 0.0, 0.7509, 0.25], ["Bi", 0.2491, 0.2491, 0.25], ["Bi", 0.2491, 0.0, 0.75], ["Bi", 0.0, 0.2491, 0.75], ["Bi", 0.7509, 0.7509, 0.75]]}, "notes_on_the_results": {"doubts": ["In HSE06 the program warned of a possible lower state, with a gap or unpaired spins, though true metals can get that warning too. None was searched for.", "The mean Hall coefficient's sign depends on the scattering: r²SCAN's for equal paths is the opposite of that for equal times, and so may be wrong.", "In r²SCAN its ρλ differs 3.2-fold between directions, so a polycrystal's Hall coefficient can lie far from this mean.", "In r²SCAN with spin–orbit coupling the Hall tensor's terms change sharply with energy, which our row of energies may not resolve, so at 295 K it may be 10% off or more."]}, "run_times": ["r²SCAN relaxation of the crystal, with a search for lower electronic states, in our DFT code (18 atoms): 296 s on 32 vCPUs (AMD EPYC 9755).", "r²SCAN Fermi sheets at 295 K, with their orbits in a magnetic field, in our DFT code, in which at least one calculation stopped for want of memory: 129 s on 16 vCPUs (AMD EPYC).", "r²SCAN Fermi sheets at 295 K, with their orbits in a magnetic field, in our DFT code (18 atoms): 112 s on 16 vCPUs (AMD EPYC).", "r²SCAN Fermi sheets at 0 K, with their orbits in a magnetic field, in our DFT code, 2 runs (18 atoms): 107 to 475 s each on 16 vCPUs (AMD EPYC 9755, Intel Xeon).", "PBEsol Fermi sheets at 295 K, with their orbits in a magnetic field, in our DFT code, in which at least one calculation stopped for want of memory: 444 s on 16 vCPUs (Intel Xeon).", "PBEsol Fermi sheets at 295 K, with their orbits in a magnetic field, in our DFT code (18 atoms): 81 s on 16 vCPUs (AMD EPYC).", "LAK Fermi sheets at 295 K, with their orbits in a magnetic field, in our DFT code, in which at least one calculation stopped for want of memory: 183 s on 16 vCPUs (Intel Xeon).", "LAK Fermi sheets at 295 K, with their orbits in a magnetic field, in our DFT code (18 atoms): 97 s on 16 vCPUs (AMD EPYC).", "HSE06 Fermi sheets at 295 K, with their orbits in a magnetic field, in our DFT code, in which at least one calculation stopped for want of memory: 667 s on 16 vCPUs (Intel Xeon).", "HSE06 Fermi sheets at 295 K, with their orbits in a magnetic field, in our DFT code (18 atoms): 168 s on 16 vCPUs (AMD EPYC).", "r²SCAN with spin–orbit coupling Fermi sheets at 295 K, with their orbits in a magnetic field, in our DFT code, in which at least one calculation stopped for want of memory: 508 s on 16 vCPUs (Intel Xeon).", "r²SCAN with spin–orbit coupling Fermi sheets at 295 K, with their orbits in a magnetic field, in our DFT code (18 atoms): 113 s on 16 vCPUs (AMD EPYC).", "r²SCAN with spin–orbit coupling Fermi sheets at 0 K, with their orbits in a magnetic field, in our DFT code (18 atoms): 196 s on 16 vCPUs (AMD EPYC).", "r²SCAN Fermi sheets at 295 K, for the sum over their triangles, in our DFT code (18 atoms): 895 s on 16 vCPUs (Intel Xeon).", "PBEsol Fermi sheets at 295 K, for the sum over their triangles, in our DFT code (18 atoms): 553 s on 16 vCPUs (AMD EPYC).", "LAK Fermi sheets at 295 K, for the sum over their triangles, in our DFT code (18 atoms): 1,278 s on 16 vCPUs (Intel Xeon).", "HSE06 Fermi sheets at 295 K, for the sum over their triangles, in our DFT code (18 atoms): 1,397 s on 16 vCPUs (AMD EPYC).", "r²SCAN with spin–orbit coupling Fermi sheets at 295 K, for the sum over their triangles, in our DFT code (18 atoms): 846 s on 16 vCPUs (AMD EPYC)."]}